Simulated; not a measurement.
{"formula": "BaAgCuBr5", "space_group": "C2/c", "property": "electric field gradients and quadrupole couplings", "method": {"name": "r²SCAN+U+rVV10 (U = 3 eV on Cu)", "program": "dft", "known_error": "In our tests on 74 crystals, none a known magnet or with a U, 83 quadrupole couplings lay typically 10% from the measured ones, but small ones can be far off, and in four salts with nearly degenerate d orbitals Fe's Mössbauer splittings were mostly 1.6 to 3 times too large."}, "notes": ["The gradients are for atoms at rest. Vzz is the tensor's principal value of largest size. A coupling is the size of eQVzz/h, for the isotope's tabulated quadrupole moment Q (Stone, IAEA, INDC(NDS)-0833, 2021). A site's number counts its element's sites in the structure's order.", "The gradients are those of the magnetic state, whose order, uneven filling of the orbitals or slight distortion can give a site a gradient or an asymmetry that the structure's symmetry forbids. Where it makes a site's atoms differ, the largest is given. An NQR line leaves out the hyperfine field of that order, which would split it.", "The remaining notes are on the crystal's structure and ground state.", "r²SCAN+U+rVV10 can choose the wrong magnetic order, or give one to a crystal that really has none."], "caution": "Some of these results are doubtful; see the notes after them.", "values": {"sites": {"Ag": {"Vzz_1e21_V_per_m2": 1.7, "asymmetry": 0.97}, "Ba": {"Vzz_1e21_V_per_m2": 8.33, "asymmetry": 0.09, "isotope": "137Ba", "quadrupole_coupling_size_MHz": 47.5, "highest_NQR_line_MHz": 23.8}, "Cu": {"Vzz_1e21_V_per_m2": -4.66, "asymmetry": 0.05, "Vzz_axis": "at 69° to its shortest bond (to Br)", "isotope": "63Cu", "quadrupole_coupling_size_MHz": 24.8, "highest_NQR_line_MHz": 12.4}, "Br1": {"Vzz_1e21_V_per_m2": 33.6, "asymmetry": 0.64, "isotope": "79Br", "quadrupole_coupling_size_MHz": 251, "highest_NQR_line_MHz": 134}, "Br2": {"Vzz_1e21_V_per_m2": 16.2, "asymmetry": 0.32, "isotope": "79Br", "quadrupole_coupling_size_MHz": 121, "highest_NQR_line_MHz": 61.3}, "Br3": {"Vzz_1e21_V_per_m2": 21.6, "asymmetry": 0.31, "isotope": "79Br", "quadrupole_coupling_size_MHz": 161, "highest_NQR_line_MHz": 81.9}}}, "structure": {"cell": {"a": 8.589, "b": 12.796, "c": 9.336, "beta": 111.17}, "sites": [["Ag", "4a", 0, 0, 0], ["Ba", "4e", 0, 0.3402, 0.25], ["Cu", "4e", 0, 0.6615, 0.25], ["Br", "4e", 0, 0.0842, 0.25], ["Br", "8f", 0.1015, 0.2218, 0.6011], ["Br", "8f", 0.1757, 0.4498, 0.9534]], "relaxed_in": "r²SCAN+U+rVV10 (U = 3 eV on Cu)", "starting_structure": "a calculated one from the Alexandria database"}, "ground_state": {"method": "r²SCAN+U+rVV10", "program": "dft", "energy_above_hull_meV_per_atom": 60, "magnetic_order": "antiferromagnetic", "kind_of_order_is_decided_in_this_method": false}, "notes_on_the_results": {"notes": ["By Löwdin's projections, Cu's d orbitals hold 9.75 electrons, and dxy + dx²−y² − (dxz + dyz)/2 − dz² is −0.19, with z along the axis of Vzz. These counts move charge from anions to cations, so they compare only between sites with like neighbours, and to about 0.03 electron. A positive imbalance makes Vzz more positive, but uneven p orbitals, which aren't counted, often outweigh it.", "At Ag, Ba, Br1, Br2 and Br3, a coarser mesh of k-points may change the gradient by up to a quarter, or by 0.04 × 10²¹ V/m² where it is small.", "Where the asymmetry is near 1, Vzz's sign and axis say little.", "The remaining notes are on the crystal's structure and ground state.", "The magnetic order is undecided, since the lowest states are too close to rank with confidence.", "The crystal comes out as a metal with its U, which suits insulators: a U favours moments, and an order of charges or orbitals that would open a gap can be missed."]}, "run_times": {"this_property": ["r²SCAN+U+rVV10 single point with electric field gradients, 2 runs (32 atoms, spin-polarised): 3.1 min (60 k-points) and 12 min (120 k-points) on 16 vCPUs (Intel Xeon).", "r²SCAN+U+rVV10 single point (32 atoms, 96 k-points, spin-polarised): 15 min on 16 vCPUs (Intel Xeon).", "Together these used 8.0 vCPU-hours."]}}